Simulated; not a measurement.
{"formula": "AlN", "space_group": "P6_3mc", "property": "phonon-limited carrier mobility", "of": {"carriers": "holes"}, "method": {"name": "Iterated Boltzmann equation with all phonons and electron–phonon matrix elements in PBEsol at the structure given, dipoles and quadrupoles included, on bands that our own script fitted to HSE06's, with spin–orbit coupling in the bands but not in the permittivities", "program": "ABINIT 10.8.3, and our DFT code for HSE06's bands", "known_error": "It leaves out defects, dopants and two-phonon scattering, and in our tests on ten mobilities it gave 0.7 to 3.2 times the measured value, and typically 1.7 times."}, "notes": ["The conductivity mass is the harmonic mean over three axes.", "Values without an axis are means over directions.", "The acoustic phonons' share is that of the resistivity's mean over directions, on the coarser mesh of wavevectors.", "The remaining notes are on the crystal's structure and ground state.", "The gap in r²SCAN is typically 20 to 30% too narrow, by our tests."], "caution": "The crystal's structure or ground state is in some doubt; see the notes after the results.", "structure": {"cell": {"a": 3.107, "c": 4.978}, "sites": [["Al", "2b", "1/3", "2/3", 0], ["N", "2b", "1/3", "2/3", 0.3816]], "relaxed_in": "r²SCAN", "starting_structure": "a measured one from the Crystallography Open Database"}, "values": {"drift_mobility_300K_cm2_per_V_s": 62, "drift_mobility_by_axis_300K_cm2_per_V_s": {"a": 28, "c": 130}, "weighted_mobility_300K_cm2_per_V_s": 130, "diffusion_coefficient_300K_cm2_per_s": 1.6, "momentum_relaxation_time_300K_fs": 35, "acoustic_branches_share_of_resistance_to_nearest_5_percent": 50, "conductivity_mass_300K_in_electron_masses": 0.99, "conductivity_mass_by_axis_300K_in_electron_masses": {"a": 3.4, "c": 0.41}, "density_of_states_mass_of_all_valleys_300K_in_electron_masses": 1.7, "effective_density_of_states_300K_1e19_per_cm3": 5.4, "modelled_seebeck_coefficient_at_1e18_per_cm3_300K_microvolt_per_K": 530, "modelled_highest_power_factor_300K_microwatt_per_cm_K2": 20, "electronic_permittivity": 4.0, "static_permittivity": 7.9, "highest_phonon_energy_meV": 115}, "measured": ["The measured static permittivity is 9.32, along c (quoted by Wang et al., arXiv:2506.09240, 2025).", "The measured static permittivity is 7.76, in the basal plane (quoted by Wang et al., arXiv:2506.09240, 2025).", "The measured electronic permittivity is 4.35, along c (quoted by Wang et al., arXiv:2506.09240, 2025).", "The measured electronic permittivity is 4.16, in the basal plane (quoted by Wang et al., arXiv:2506.09240, 2025).", "A static permittivity can change greatly with temperature where a phonon is soft."], "ground_state": {"method": "r²SCAN", "program": "our DFT code", "energy_above_hull_meV_per_atom": 0, "magnetic_order": "none"}, "notes_on_the_results": {"notes": ["The holes lie in one valley at Γ.", "The permittivities are PBEsol's, with its gap widened by 1.44 eV, as much as HSE06 widens it between PBEsol's edges. 1/ε∞ − 1/ε₀, together with the polar phonons' energy, sets how strongly those of long wavelength scatter. At shorter wavelengths the scattering keeps more of PBEsol's own screening.", "The Seebeck coefficient and the power factor are from a model with these carriers alone, in which the conductivity is a power of the energy, fitted to the Boltzmann equation's solution. The power factor is the highest within the doping that the model covers, at about 9 × 10¹⁹ per cm³. The model leaves out scattering by dopants, screening by their carriers, and phonon drag. In our tests on 19 samples of seven crystals, within the doping that it covers, it gave 0.3 to 1.4 times the measured Seebeck coefficients, and typically 0.8 times. It gave 1.2 to 6 times four measured power factors. Whether a crystal with so wide a gap can be doped that far isn't calculated. With a third as many wavevectors the power factor is 13% lower.", "With PBEsol's own bands (conductivity mass 1.1 mₑ) and electronic permittivity (4.5), the mobility would be about the same. With a third as many wavevectors for the carriers, the mobility changes by under 2%. That is for the mean. The coarser mesh gives 30 in the basal plane and 130 along c.", "The remaining notes are on the crystal's structure and ground state.", "Only estimates put some other structures of this formula higher, so one may still be lower. They rest partly on a stored DFT result in our DFT code's r²SCAN, and partly on structures that a learned potential relaxed, and DFT didn't."]}, "run_times": {"this_property": ["ABINIT, PBEsol search for band valleys with its ground state (4 atoms, bands with spin–orbit coupling): 1.8 min on 32 vCPUs (AMD EPYC).", "ABINIT, PBEsol DFPT electron–phonon coupling with its ground state and iterative Boltzmann mobilities (4 atoms, 100-point q-mesh, k-meshes up to 28×28×40 near the band edge, bands with spin–orbit coupling): 9.2 min on 60 vCPUs (AMD EPYC)."]}}